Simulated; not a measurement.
{"formula": "LuCoC2", "space_group": "Amm2", "property": "relaxed structure and ground state", "method": {"name": "vdW-DF2", "program": "VASP 6.6.1", "in_general": "The crystal is relaxed with density functional theory in VASP, a plane-wave PAW code, using vdW-DF2, a nonlocal van der Waals functional, with spin. DFT starts from a learned potential's guess (PET-MAD or PET-OMat) where that lies near the starting structure, and from the starting structure too where the guess goes far. A few collinear magnetic orders are tried wherever a moment survives, and the relaxation keeps the starting symmetry unless such an order lowers it. All this is at 0 K, for perfectly ordered crystals, without zero-point energy, spin–orbit coupling or a Hubbard U. VASP gives the energies, forces and stresses, and our own optimiser moves the atoms and the cell, with the stress corrected for the finite cutoff."}, "structure": {"cell": {"a": 3.535, "b": 4.529, "c": 6.121}, "sites": [["Lu", "2a", 0, 0, 0], ["Co", "2b", 0.5, 0, 0.3774], ["C", "4e", 0.5, 0.1508, 0.6887]], "relaxed_in": "vdW-DF2", "starting_structure": "a calculated one from the Materials Project", "before_relaxation": {"space_group": "Amm2", "cell": {"a": 3.413, "b": 4.445, "c": 5.909}, "sites": [["Lu", "2a", 0, 0, 0], ["Co", "2b", 0.5, 0, 0.3832], ["C", "4e", 0.5, 0.1548, 0.6931]]}}, "values": {"volume_Å3_per_atom": 12.25, "density_g_per_cm3": 8.74, "formation_energy_eV_per_atom": -0.287, "band_gap_eV": 0.0, "magnetic_order": "none"}, "notes_on_the_results": {"notes": ["Relaxed LuCoC₂: space group Amm2, 4 atoms in the primitive cell, 12.25 Å³ per atom, 8.74 g/cm³", "Neighbours: Lu has 8 C (4 at 2.64 and 4 at 2.69 Å) and 6 Co (2 at 2.91 and 4 at 2.97 Å). Co has 4 C (2 at 1.96 and 2 at 2.02 Å) and 6 Lu (2 at 2.91 and 4 at 2.97 Å). C has 1 C at 1.37 Å, 2 Co at 1.96 and 2.02 Å and 4 Lu (2 at 2.64 and 2 at 2.69 Å). The shortest Lu–Lu distance is 3.53 Å and Co–Co 3.53 Å.", "Formation energy: −0.287 eV per atom, from hcp Lu (space group P6_3/mmc), ferromagnetic hcp Co (space group P6_3/mmc) and graphite (space group P6_3/mmc).", "Magnetism: no moments. No lower state came from starting with parallel or opposed spins.", "Band gap (vdW-DF2): none, so it is a metal. The density of states at the Fermi level, averaged over about 0.1 eV, is 0.39 per eV per atom."]}, "run_times": {"this_calculation": ["VASP, vdW-DF2 single point, 11 runs (light settings): from 23 s (4 atoms, 504 k-points) to 2.4 min (8 atoms, 288 k-points, spin-polarised) on 16 vCPUs, summing to 12 min.", "The learned potential PET-OMat, finite-difference Hessian to precondition DFT's relaxation, 2 runs (4 atoms): 7 to 9 s each on 4 vCPUs (Intel Xeon).", "VASP, vdW-DF2 relaxation, 2 runs (4 atoms): 2.1 min (448 k-points, 4 steps) and 4.1 min (2,352 k-points, 3 steps) on 16 vCPUs (Intel Xeon).", "VASP, vdW-DF2 single point with band energies (4 atoms, 900 k-points, bands at 352 k-points): 68 s on 16 vCPUs (AMD EPYC).", "Together these used 5.1 vCPU-hours."]}}